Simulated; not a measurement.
{"formula": "Fe3Ni3Ga2", "space_group": "Pmmm", "property": "Bader charges", "method": {"name": "r²SCAN, with Bader's analysis of the density", "program": "our DFT code", "known_error": "In our tests on over 100 crystals, our DFT code's and VASP's mean charges of an element differed by 0.01 e in the median, and by about 0.3 e at most, in perchlorates, where our DFT code's match a calculation with all the electrons."}, "notes": ["Sites are numbered by element in the order of the structure's list, and are given only where an element's atoms differ by 0.05 e or more.", "A Bader charge is not an oxidation state: in a salt it's usually smaller, and in an alloy it also counts how the atoms share the space.", "Our own script averages the atoms' charges, and gives any maximum of the density on a bond between two like atoms of a non-metal or metalloid to those atoms.", "Electrons between the atoms, as in an electride, count as an atom's unless the density has a maximum there.", "The remaining notes are on the crystal's structure and ground state.", "r²SCAN puts the magnetic metals Cr, Fe and Co too low in energy beside many of their compounds, so one that has been made can seem unstable, most of all where that element is among its competing phases.", "r²SCAN can give a metal moments that are too large, or that the real one lacks, and can choose the wrong order."], "values": {"mean_charges_e": {"Fe": 0.25, "Ni": -0.36, "Ga": 0.17}, "charges_of_unlike_sites_e": {"Fe1": 0.15, "Fe2": 0.3, "Ni1": -0.3, "Ni2": -0.42, "Ni3": -0.36}, "mean_basin_volumes_Å3": {"Fe": 11.2, "Ni": 12.1, "Ga": 12.2}}, "structure": {"cell": {"a": 3.631, "b": 3.725, "c": 6.963}, "sites": [["Fe", "1a", 0, 0, 0], ["Fe", "2s", 0.5, 0, 0.2477], ["Ni", "1c", 0, 0, 0.5], ["Ni", "1f", 0.5, 0.5, 0], ["Ni", "1h", 0.5, 0.5, 0.5], ["Ga", "2r", 0, 0.5, 0.2587]], "relaxed_in": "r²SCAN", "starting_structure": "a calculated one from the Alexandria database"}, "ground_state": {"method": "r²SCAN", "program": "our DFT code", "energy_above_hull_meV_per_atom": 50, "magnetic_order": "antiferromagnetic"}, "run_times": {"this_property": ["Our DFT code, r²SCAN single point with Bader charges (16 atoms, 462 k-points, spin-polarised): 34 s on 16 vCPUs (AMD EPYC)."]}}